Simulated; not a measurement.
{"formula": "KCuZnF6", "space_group": "Imma", "property": "band gap", "method": {"name": "HSE06, without phonons or spin–orbit coupling", "program": "dft", "known_error": "In our tests on 44 magnetic insulators of 3d metals, HSE06 missed the measured gap, mostly an edge of absorption, by 0.7 eV on average, and was usually too wide."}, "notes": ["Whether the gap is direct is judged in the zone of the magnetic cell, which is twice as large as the crystal's primitive cell and folds its bands.", "Excitations within a partly filled d shell can absorb light far below this gap.", "The remaining notes are on the crystal's structure and ground state.", "r²SCAN can choose the wrong magnetic order, or give one to a crystal that really has none."], "values": {"band_gap_eV": 2.71, "gap_type": "direct", "least_direct_gap_eV": 2.71}, "structure": {"cell": {"a": 7.066, "b": 7.193, "c": 10.226}, "sites": [["K", "4e", 0, 0.25, 0.603], ["Cu", "4a", 0, 0, 0], ["Zn", "4c", 0.25, 0.25, 0.25], ["F", "4e", 0, 0.25, 0.3327], ["F", "4e", 0, 0.25, 0.9453], ["F", "16j", 0.1922, 0.0405, 0.1236]], "relaxed_in": "r²SCAN", "starting_structure": "a calculated one from the Alexandria database"}, "ground_state": {"method": "r²SCAN", "program": "dft", "energy_above_hull_meV_per_atom": 9, "band_gap_eV": 0.91, "magnetic_order": "antiferromagnetic"}, "run_times": {"this_property": ["HSE06 single point with band energies (36 atoms, 18 k-points, bands at 6 k-points, spin-polarised): 39 s on 32 vCPUs (AMD EPYC)."]}}